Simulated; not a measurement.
{"formula": "CaY2Co", "space_group": "C2/m", "property": "Bader charges", "method": {"name": "r²SCAN, with Bader's analysis of the density", "program": "our DFT code", "known_error": "In our tests on over 100 crystals, our DFT code's and VASP's mean charges of an element differed by 0.01 e in the median, and by about 0.3 e at most, in perchlorates, where our DFT code's match a calculation with all the electrons."}, "notes": ["Sites are numbered by element in the order of the structure's list, and are given only where an element's atoms differ by 0.05 e or more.", "A Bader charge is not an oxidation state: in a salt it's usually smaller, and in an alloy it also counts how the atoms share the space.", "Our own script averages the atoms' charges, and gives any maximum of the density on a bond between two like atoms of a non-metal or metalloid to those atoms.", "Electrons between the atoms, as in an electride, count as an atom's unless the density has a maximum there.", "The remaining notes are on the crystal's structure and ground state.", "r²SCAN puts the magnetic metals Cr, Fe and Co too low in energy beside many of their compounds, so one that has been made can seem unstable, most of all where that element is among its competing phases.", "r²SCAN can give a metal moments that are too large, or that the real one lacks, and can choose the wrong order."], "values": {"mean_charges_e": {"Ca": 0.97, "Y": 0.63, "Co": -2.22}, "charges_of_unlike_sites_e": {"Y1": 0.56, "Y2": 0.69}, "mean_basin_volumes_Å3": {"Ca": 22.5, "Y": 31.0, "Co": 31.9}}, "structure": {"cell": {"a": 13.849, "b": 3.628, "c": 9.269, "beta": 90.4}, "sites": [["Ca", "4i", 0.1294, 0, 0.4767], ["Y", "4i", 0.2615, 0, 0.844], ["Y", "4i", 0.476, 0, 0.1752], ["Co", "4i", 0.103, 0, 0.0321]], "relaxed_in": "r²SCAN", "starting_structure": "a calculated one from the Alexandria database"}, "ground_state": {"method": "r²SCAN", "program": "our DFT code", "energy_above_hull_meV_per_atom": 45, "magnetic_order": "antiferromagnetic"}, "run_times": {"this_property": ["Our DFT code, r²SCAN single point with Bader charges (16 atoms, 320 k-points, spin-polarised): 5.5 min on 16 vCPUs (AMD EPYC)."]}}